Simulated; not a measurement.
{"formula": "GdDyH2Br4", "space_group": "P-6m2", "property": "refractive index and optical absorption", "method": {"name": "r²SCAN+rVV10 by independent particles, moved to HSE06's gap, without excitons, local fields, phonons or spin–orbit coupling", "program": "our DFT code", "known_error": "We have no test on magnets or with 4f electrons held in the core, and in our tests on 54 other crystals with direct gaps over 1.2 eV, it missed the refractive index measured below the gap by 3% on average."}, "notes": ["Spin–orbit coupling, which is left out, may lower the onsets.", "The onsets rest on HSE06's gap, which is too narrow in such halides, and leave out excitons, which lower a real edge and so take back part of that error. In our tests on five, that gap lay from 1.5 eV under the measured edge of absorption to 0.3 above it.", "The remaining notes are on the crystal's structure and ground state.", "Dy is calculated as trivalent, with its 4f electrons held in the core, so their moment and levels are left out. Its PAW file is pslibrary's, regenerated with an added f projector that was set by agreement with VASP.", "The gap in r²SCAN+rVV10 is usually too narrow, but the 4f levels that are left out, above all Pr's and Tb's, can really lie inside a wide gap, and make the real one narrower still.", "r²SCAN+rVV10 can choose the wrong magnetic order, or give one to a crystal that really has none."], "values": {"refractive_index_at_long_wavelengths": 2.03, "electronic_permittivity": 4.12, "refractive_index_at_589_nm": 2.08, "refractive_index_at_589_nm_by_polarisation": {"across c": 2.1, "along c": 2.03}, "birefringence_at_long_wavelengths": 0.065, "birefringence_at_589_nm": 0.075, "abbe_number": 31, "onset_of_direct_absorption_at_1_per_μm_eV": 4.92, "onset_above_band_gap_eV": 0.32, "onset_of_direct_absorption_at_10_per_μm_eV": 5.54, "direct_absorption_at_589_nm_per_μm": 0, "efficiency_of_an_ideal_solar_cell_0.5_μm_thick_by_direct_absorption_percent": 0.0}, "structure": {"cell": {"a": 3.832, "c": 13.975}, "sites": [["Gd", "1a", 0, 0, 0], ["Dy", "1b", 0, 0, 0.5], ["H", "1c", "1/3", "2/3", 0], ["H", "1f", "2/3", "1/3", 0.5], ["Br", "2h", "1/3", "2/3", 0.3644], ["Br", "2i", "2/3", "1/3", 0.138]], "relaxed_in": "r²SCAN+rVV10", "starting_structure": "a calculated one from the Open Quantum Materials Database"}, "ground_state": {"method": "r²SCAN+rVV10", "program": "our DFT code", "energy_above_hull_meV_per_atom": 1, "magnetic_order_without_the_4f_moments_of_Dy": "antiferromagnetic"}, "notes_on_the_results": {"notes": ["Every transition is moved up by 1.29 eV, which makes the least direct gap 4.60 eV, as in HSE06. That is also its band gap.", "The transition across r²SCAN+rVV10's least direct gap is forbidden or nearly so: its Kane energy 2|p|²/m is under 0.01 eV. The first transition at that point whose mean Kane energy is 1 eV or more lies 0.94 eV higher.", "Direct absorption that is under 1 per μm, but can still matter in a thick piece, begins at the least direct gap of 4.60 eV.", "Some polarisation reaches 1 per μm at 4.79 eV, and at 4.99 eV all of them do, a spread of 0.20 eV. By axis, it is first reached at 4.86 eV across c and 4.79 eV along c. In between, the strongest absorption falls back to 0.96 per μm, at 4.83 eV.", "Up to 12 eV, the mean ε₂, smoothed by 0.1 eV, has peaks of 3.5 at 5.9 eV and 7.9 at 7.9 eV.", "In a magnet one shift for all transitions is crude, and those within an ion's own shell, which colour many such crystals, are missing. Local fields would lower the index and the absorption most for light polarised perpendicular to its layers. In our tests on four layered semiconductors, that index less the one within the layers was 0.2 to 0.6 too high, so a large birefringence may be half the real one, and a small one many times too small or of the wrong sign. The 4f electrons of Dy are held in the core, so every transition from or to them is missing, and the real crystal can absorb light below these onsets. r²SCAN+rVV10 misplaces the f levels of Gd, so the transitions from or to them are unreliable."]}, "run_times": {"this_property": ["Our DFT code, HSE06 single point with band energies (32 atoms, 9 k-points, bands at 6 k-points, spin-polarised): 16 min on 16 vCPUs (Intel Xeon).", "Our DFT code, r²SCAN+rVV10 single point with independent-particle optics (32 atoms, 144 k-points, 319 bands, k·p interpolation between the k-points, spin-polarised): 13 min on 16 vCPUs (Intel Xeon).", "Our DFT code, r²SCAN+rVV10 single point with independent-particle optics (32 atoms, 144 k-points, 1 k-point for the optics, 129 empty bands, spin-polarised): 4.0 min on 16 vCPUs (Intel Xeon).", "Together these used 8.6 vCPU-hours."]}}